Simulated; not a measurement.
{"formula": "BeSiN2", "space_group": "Pna2_1", "property": "relaxed structure and ground state", "method": {"name": "revPBE+D3", "program": "dft", "in_general": "The crystal is relaxed with density functional theory in a plane-wave PAW code, using revPBE+D3, with spin. That is revPBE, a GGA functional, with the D3(BJ) correction for dispersion forces. DFT starts from a learned potential's guess (PET-MAD or PET-OMat) where that lies near the starting structure, and from the starting structure too where the guess goes far. A few collinear magnetic orders are tried wherever a moment survives, and the relaxation keeps the starting symmetry unless such an order lowers it. All this is at 0 K, for perfectly ordered crystals, without zero-point energy, spin–orbit coupling or a Hubbard U."}, "structure": {"cell": {"a": 4.944, "b": 5.704, "c": 4.645}, "sites": [["Be", "4a", 0.0828, 0.1252, 0], ["Si", "4a", 0.086, 0.625, -0.0008], ["N", "4a", 0.0826, 0.126, 0.377], ["N", "4a", 0.0809, 0.6241, 0.3759]], "relaxed_in": "revPBE+D3", "starting_structure": "a measured one from the Crystallography Open Database", "before_relaxation": {"space_group": "Pna2_1", "cell": {"a": 4.977, "b": 5.747, "c": 4.674}, "sites": [["Be", "4a", 0.083, 0.125, 0], ["Si", "4a", 0.083, 0.625, 0], ["N", "4a", 0.083, 0.125, 0.376], ["N", "4a", 0.083, 0.625, 0.376]]}}, "values": {"volume_Å3_per_atom": 8.19, "density_g_per_cm3": 3.3, "formation_energy_eV_per_atom": -1.273, "band_gap_eV": 5.15, "least_direct_gap_eV": 5.31, "magnetic_order": "none"}, "measured": ["Measured at an unlisted temperature: a = 4.977 Å, b = 5.747 Å and c = 4.674 Å (Eckerlin, Zeitschrift für anorganische und allgemeine Chemie 353, 225, 1967; COD 1535904). The relaxed volume is 2.0% smaller. In the measured cell, the relaxed fractional coordinates put every atom within 0.02 Å of its measured place."], "notes_on_the_results": {"notes": ["Relaxed BeSiN₂: space group Pna2_1, 16 atoms in the primitive cell, 8.19 Å³ per atom, 3.30 g/cm³", "Neighbours: Be has 4 N (1 at 1.74, 2 at 1.75 and 1 at 1.76 Å) [BeN₄ tetrahedron]. Si has 4 N (1 at 1.73, 2 at 1.74 and 1 at 1.75 Å) [SiN₄ tetrahedron]. N1 has 2 Si at 1.73 and 1.74 Å and 2 Be at 1.75 Å. N2 has 2 Si at 1.74 and 1.75 Å and 2 Be at 1.74 and 1.76 Å. The shortest Be–Si distance is 2.84 Å, Be–Be 2.85 Å and Si–Si 2.85 Å.", "Formation energy: −1.273 eV per atom, from hcp Be (space group P6_3/mmc), Si (space group Fd-3m) and N₂ molecules.", "Magnetism: no moments survive from a start with parallel spins.", "Band gap (revPBE+D3): 5.15 eV, indirect, from Γ to a point near k = (0, 0.35, 0). The least direct gap is 5.31 eV, at a point near k = (0, 0.28, 0). Here k is in the reciprocal axes of the conventional cell."]}, "run_times": {"this_calculation": ["revPBE+D3 single point, 2 runs (16 atoms): 13 s (72 k-points, spin-polarised) and 21 s (300 k-points) on 4 vCPUs (AMD EPYC).", "revPBE+D3 relaxation (16 atoms, 72 k-points, 6 steps): 13 s on 4 vCPUs (AMD EPYC).", "revPBE+D3 single point with band energies, 3 runs (16 atoms, 72 k-points): from 9 s (bands at 7 k-points) to 28 s (bands at 114 k-points) on 4 vCPUs (AMD EPYC), summing to 51 s.", "s-dftd3, D3 dispersion energies at several volumes (16 atoms): 2 s on 4 vCPUs (AMD EPYC).", "Together these used 6.7 vCPU-minutes."]}}